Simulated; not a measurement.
{"series": "The resistivity of foreign atoms on the Al site 4e of Al3Zr", "what_changes": "the foreign element", "about": "These values are gathered from the members' own records, and the series may have further members that aren't given here. A pair of members is compared in the methods that have both. The methods disagree on it if two put it in opposite orders, each by more than any stated margin, and it's otherwise too close to tell if one is within that margin. Signs are counted likewise. A percentage is null where the mean size is within the margin. Agreement between methods doesn't show that they're right.", "quantities": [{"quantity": "the added resistivity in the dilute limit, in µΩ·cm per at.%, as a mean over directions", "methods_and_checks": ["The cold residual resistivity of a lone relaxed defect, by plane-wave PAW DFT, with no spin–orbit coupling. This method passed its lab check on elemental metals. The main method differed from the measured residual resistivities of 67 solutes and vacancies, in 12 elemental metals, by 30% on average, where our limit for passing is 35%. The 6 vacancies were off by a factor of 1.6 on average (5 too high), and the 12 solutes in cobalt by a factor of 1.6 on average (11 too low). The worst was a magnetic solute, too low by a factor of 4.9 in r²SCAN, but within a quarter in three other functionals. The main method differed from 6 less certain values, among them Ru's only two, by a factor of 2.3 on average. We found no measurement for Rh, Ir or a compound."], "members": [{"member": "H bound to a vacancy on the Al site 4e", "r²SCAN": 13.6, "PBEsol": 12.7, "RPBE": 13.1, "LAK": 13.7}, {"member": "C off the middle of the Al site 4e", "note": "In r²SCAN it's only metastable, since the same atoms are 0.40 eV lower as a pair: C in a hole 2.0 Å from a vacancy on the Al site 4e.", "r²SCAN": 19.5, "PBEsol": 19.7, "RPBE": 20.3, "LAK": 19.8}, {"member": "N bound to a vacancy on the Al site 4e", "r²SCAN": 38.3, "PBEsol": 36.8, "RPBE": 38.4, "LAK": 39.4}, {"member": "O bound to a vacancy on the Al site 4e", "r²SCAN": 52.5, "PBEsol": 51.9, "RPBE": 52.9, "LAK": 52.4}, {"member": "F bound to a vacancy on the Al site 4e", "r²SCAN": 32.5, "PBEsol": 32.6, "RPBE": 32.6, "LAK": 32.2}, {"member": "Mg", "r²SCAN": 3.09, "PBEsol": 3.02, "RPBE": 3.07, "LAK": 3.09}, {"member": "Si", "r²SCAN": 3.36, "PBEsol": 3.33, "RPBE": 3.45, "LAK": 3.42}, {"member": "Cl", "r²SCAN": 23.2, "PBEsol": 23.6, "RPBE": 24.7, "LAK": 23.5}, {"member": "Ti", "r²SCAN": 23.9, "PBEsol": 25.2, "RPBE": 25.1, "LAK": 23.2}, {"member": "Co", "note": "Its final runs have a smearing of 0.03 eV, in place of our usual 0.1, unless this note says otherwise. The functionals differ widely here. A magnetic defect's scattering depends on how near each puts its spin-split levels to the Fermi level, so the first one's value is no surer than the others'.", "r²SCAN": 14.3, "PBEsol": 41.7, "RPBE": 34.0}, {"member": "Ni", "r²SCAN": 15.5, "PBEsol": 15.1, "RPBE": 15.3, "LAK": 15.7}, {"member": "Ru", "r²SCAN": 69.8, "PBEsol": 69.6, "RPBE": 70.6, "LAK": 69.0}, {"member": "W", "r²SCAN": 45.7, "PBEsol": 48.1, "RPBE": 48.1, "LAK": 43.3}], "agreement": {"margin": 0.1, "PBEsol against r²SCAN": {"on_each_member's_sign": {"agree": 13, "disagree": 0}, "on_each_pair's_order": {"agree": 72, "disagree": 6}, "mean_difference": 2.16, "mean_absolute_difference_as_percent_of_the_mean_size": 10.0, "mean_absolute_difference_in_changes_between_members_as_percent_of_their_mean_size": 22.7}, "RPBE against r²SCAN": {"on_each_member's_sign": {"agree": 13, "disagree": 0}, "on_each_pair's_order": {"agree": 73, "disagree": 5}, "mean_difference": 2.03, "mean_absolute_difference_as_percent_of_the_mean_size": 7.8, "mean_absolute_difference_in_changes_between_members_as_percent_of_their_mean_size": 16.5}, "LAK against r²SCAN": {"on_each_member's_sign": {"agree": 12, "disagree": 0}, "on_each_pair's_order": {"agree": 65, "disagree": 1}, "mean_difference": -0.187, "mean_absolute_difference_as_percent_of_the_mean_size": 1.9, "mean_absolute_difference_in_changes_between_members_as_percent_of_their_mean_size": 3.8}}}]}